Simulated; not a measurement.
{"formula": "NaBa3Ru2O9", "space_group": "P6_3/mmc", "property": "Mössbauer parameters", "of": {"nucleus": "99Ru"}, "method": {"name": "r²SCAN", "program": "dft", "known_error": "In our tests its isomer shifts missed 11 measured ones by 0.06 mm/s on average, of a range of 1.9."}, "notes": ["The parameters are for atoms at rest. Velocities are for the γ ray of 89.4 keV. The coupling is eQVzz, for the excited level's tabulated quadrupole moment Q of +231 mb (Stone, IAEA, INDC(NDS)-0833, 2021).", "The hyperfine field rests on the calculated magnetic order, leaves out its orbital and dipolar parts, which can be as large, and isn't given as a value. In our tests on two oxides, with parallel spins, it was 0.9 and 2.9 times the measured one.", "The isomer shift is against Ru metal, from the density at the nucleus by a straight line that is fitted to the measured shifts of 11 sites. Four of those are complex ions, which we calculated in salts of our own choice. We haven't compared this nucleus's calculated couplings with measured ones.", "The gradients are those of the magnetic state, whose order, uneven filling of the orbitals or slight distortion can give a site a gradient or an asymmetry that the structure's symmetry forbids.", "The gradient at Ru depends on how its open d shell is filled, which spin–orbit coupling, left out here, can change. In our tests on four salts of Fe with nearly degenerate d orbitals, the splittings were mostly 1.6 to 3 times too large.", "The remaining notes are on the crystal's structure and ground state.", "Without a U, r²SCAN can turn an insulating oxide or halide with moments into a metal.", "r²SCAN can give a metal moments that are too large, or that the real one lacks, and can choose the wrong order."], "caution": "The crystal's structure or ground state is in some doubt; see the notes after the results.", "structure": {"cell": {"a": 5.865, "c": 14.484}, "sites": [["Na", "2a", 0, 0, 0], ["Ba", "2b", 0, 0, 0.25], ["Ba", "4f", "1/3", "2/3", 0.0913], ["Ru", "4f", "1/3", "2/3", 0.6549], ["O", "6h", 0.5174, 0.0348, 0.25], ["O", "12k", 0.1774, 0.3548, 0.5899]], "relaxed_in": "r²SCAN", "starting_structure": "a measured one from the Crystallography Open Database"}, "values": {"sites": {"Ru": {"isomer_shift_mm_per_s": 0.21, "quadrupole_coupling_mm_per_s": -0.42, "Vzz_1e21_V_per_m2": -5.36, "asymmetry": 0, "Vzz_axis": "along c", "contact_hyperfine_field_T": null}}}, "ground_state": {"method": "r²SCAN", "program": "dft", "energy_above_hull_meV_per_atom": 0, "magnetic_order": "antiferromagnetic"}, "notes_on_the_results": {"notes": ["At Ru the calculation gives a contact hyperfine field of size 40.7 T.", "By Löwdin's projections, Ru's d orbitals hold 6.00 electrons, and dxy + dx²−y² − (dxz + dyz)/2 − dz² is −0.11, with z along the axis of Vzz. These counts move charge from anions to cations, so they compare only between sites with like neighbours, and to about 0.03 electron. A positive imbalance makes Vzz more positive, but uneven p orbitals, which aren't counted, often outweigh it.", "The remaining notes are on the crystal's structure and ground state.", "The Ru ions lie on a symmetry axis and, by a rough count from the net moment, may have their d level partly filled. Uniform strains that split it led to no clearly lower state, but no run started from a Jahn–Teller distortion that alternates from ion to ion. So r²SCAN could have missed a gap that needs such a distortion, or an order of the orbitals or charges.", "The ground state's Fermi level lies about 0.1 eV below a gap of about 0.9 eV, with 2 holes between them for every 30 atoms.", "The ground state leaves out spin–orbit coupling, which is strong on Ru, and can change or remove the moments, and with them the order and any gap."]}, "run_times": {"this_property": ["r²SCAN single point with electric field gradients, 2 runs (30 atoms, spin-polarised): 49 s (147 k-points) and 84 s (324 k-points) on 16 vCPUs (AMD EPYC).", "r²SCAN single point (30 atoms, 400 k-points, spin-polarised): 2.1 min on 16 vCPUs (AMD EPYC).", "Together these used 69 vCPU-minutes."]}}